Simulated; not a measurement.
{"series": "Guests put into the same voids of amorphous W₂N, in which only the guest changes", "guest": "Na", "host": "amorphous W₂N", "what": "One extra Na atom, put in turn into each cell's roomiest void and the roomiest that lies 4.5 Å or more from that, and the lowest way that was found out of the place in which it comes to rest. That can be the site of a host atom, which it has pushed away. These are single hops, often uphill or with neighbours moving too, and not a path across the film.", "method": "Plane-wave PAW DFT in our DFT code, in neutral cells at the host's own lattice, with a Gaussian smearing of 0.1 eV and no vibrational terms. r²SCAN relaxed the atoms to about 0.025 eV/Å, and ran climbing-image elastic bands to 0.06, at the one k-point (¼, ¼, ¼) and without the program's default test that a top has only one unstable direction. Its energies are single points with a search for lower electronic states, on a shifted 2×2×2 mesh, with a smooth cutoff centred on 510 eV, and are extrapolated to no smearing. PBEsol and RPBE have the same structures, scaled to the host's volume in that functional, with no relaxation or search of their own, so a very low barrier can come out negative. They start from r²SCAN's state, or for a foreign guest from V to Ni afresh, with a moment on it.", "search": "The learned potential PET-MAD-S 1.6 let the guest fall, up to six times, to any lower state that it found within 2 Å or behind a barrier under 0.3 eV. It then pulled it in up to 16 directions until it rested in a well 2 Å or more away, and relaxed up to six of those paths. r²SCAN ran up to four of the lowest. From r²SCAN's start, another learned potential then made bands to up to 32 points around the guest, and r²SCAN ran up to three of the lowest. Where r²SCAN met a lower start, both searches proposed again from there, for up to six rounds in all. r²SCAN's lowest band from the last start that moves the guest 1.8 Å or more is given, with any that ends in a well preferred. In 1 of the voids a like guest's result pointed to a much lower path or site, so its path, or its whole structure with this guest in its place, was tried too, with more rounds from any lower start. ", "definitions": "The solution energy is the cell's with the guest, less the host's and that of an atom of the guest's element. Where the host relaxed to a lower state once the guest was taken out, that state is the reference (host_settled_by_eV). The barrier is the path's top over its start, and the top over the element is the sum of those two. Any settling of the glass along the path counts in its top and end. Where the guest's resting place includes the chief moves of a still lower state, which the same cell reached once a guest was taken out in another run, that one is the reference (host_settled_in_another_run_by_eV). An element's reference is its crystal, relaxed in each functional: body-centred cubic Na. A rate is (kT/h) exp(−barrier/kT), with that prefactor assumed, for a guest that is already at the start. It ignores the hop back, and so is no rate of diffusion. Neighbours lie within 0.45 Å of the sum of the two covalent radii. Charges and volumes are Bader's, and are null where the program warned of unstable basins at or beside the guest, and for Be, whose charges proved erratic. Moments are Hirshfeld's, and in a host that is otherwise no magnet a small one on the cell alone may be an artefact. atoms_near lists those within 3.6 Å of the guest, by their x, y and z from it in Å. band is at the one k-point, and gives each image's distance of the guest from its start in Å, and its energy in eV. Of the other bands, an unfinished one was usually stopped as too high, so its top is no saddle, and one to no well ends under 0.05 eV below its top. band's_warnings are the program's own codes. estimated_change_at_a_relaxed_volume_eV comes from the pressures and the bulk modulus, and isn't included in any value.", "lab_check": "This missed its check. It rests on three loose measurements of Cu's activation energy, with a mark of 25% on average. The last probably includes the energy of solution, and our mean top over the element is 58% under it. We found no value that we could use for amorphous Ta–N, Ta–Si–N, Ti–Si–N, W–N or a carbide. In 32 scored cases in metallic glasses the same barrier was on average 53% off, and too low in all. So these single hops' barriers and rates shouldn't be taken for those of long-range diffusion. No solution energy was checked.", "known_errors": "Sites differ, so in nitrides and carbides a case's mean solution energy has a standard error of about 0.24 eV (34% of its typical size), and its mean barrier one of 0.23 eV (18%). In other hosts those are 0.16 eV (26%) and 0.18 eV (16%). A missed path leaves a barrier too high, and a missed site leaves a solution energy too high and usually its barrier too low. A settling of the glass that no run exposed counts as binding, and leaves a solution energy too low. The later rounds of the search lowered the first round's top by over 0.1 eV in 161 of 791 voids. In 5% of hops the motion across the top is chiefly the host's, so the barrier of the guest's own step may differ. In 15 cases, a search twice as hard from another seed moved 90 solution energies by a mean of 0.24 eV (31% of their mean size): 22 down and 14 up by over 0.1 eV, and at worst by 2.0. It moved 88 barriers by a mean of 0.29 eV (22% of their mean size): 22 down and 24 up by over 0.1 eV, and at worst by 2.5. It moved those 15 cases' mean barriers by a mean of 0.16 eV (12% of their mean size). Going from the one k-point to the mesh moved 1309 barriers of voids and vacancies by a mean of 0.05 eV (5% of their mean size), and a 3×3×3 mesh then moved 16 voids' barriers by a mean of 0.02 eV (1% of their mean size). VASP's r²SCAN, on the same structures, differed from 23 barriers by a mean of 0.005 eV (0.5% of their mean size). The test of a top's order left 13 voids' barriers unchanged, 12 of them in metallic glasses. Three more, in trial cells of nitrides, gave no comparison, as the repeat found a lower start. No larger cell was tried.", "the_host": {"cells": "3 periodic cells with no surface, chosen from four or five for a low energy and no strong Bragg peak, though so small a cell can be partly ordered or demixed. Learned potentials quenched them from the melt (PET-MAD-S 1.6 at about 300 K/ps), with springs to keep hot anions from pairing. The learned PET-MAD-S 1.6 annealed each briefly and kept whichever of 520 or more local disturbances, swaps of unlike atoms among them, lowered it, and r²SCAN relaxed it to about zero stress. Such a glass can still settle further, and a deposited film can be more porous, less pure or crystalline.", "atoms_in_a_cell": {"N": 36, "W": 72}, "in_r²SCAN_without_spin": {"density_g_cm3": 16.05, "one_cell's_rough_bulk_modulus_GPa": 280, "states_at_the_Fermi_level_per_eV_and_atom": 0.44, "mean_Bader_charges_e": {"N": -1.51, "W": 0.76}}}, "over_the_voids": {"solution_energy_eV": {"count": 6, "mean": {"PBEsol": 0.6, "RPBE": 0.83}, "r²SCAN's_range": [-0.67, 1.92], "r²SCAN's_standard_error": 0.44, "methods'_agreement_beyond_0.05_eV": {"on_each_member's_sign": {"agree": 5, "disagree": 1}, "on_each_pair's_order": {"agree": 13, "disagree": 1, "too_close_to_tell": 1}}}, "barrier_eV": {"count": 6, "mean": {"PBEsol": 2.22, "RPBE": 2.0}, "r²SCAN's_range": [0.63], "r²SCAN's_standard_error": 0.5, "methods'_agreement_beyond_0.05_eV": {"on_each_member's_sign": {"agree": 6, "disagree": 0}, "on_each_pair's_order": {"agree": 14, "disagree": 0, "too_close_to_tell": 1}}}, "top_over_the_element_eV": {"count": 6, "mean": {"PBEsol": 2.82, "RPBE": 2.83}, "r²SCAN's_standard_error": 0.15, "methods'_agreement_beyond_0.05_eV": {"on_each_member's_sign": {"agree": 6, "disagree": 0}, "on_each_pair's_order": {"agree": 11, "too_close_to_tell": 1}}}}, "voids": [{"cell": 1, "solution_energy_eV": {"r²SCAN": -0.31, "PBEsol": -0.28, "RPBE": 0.1}, "barrier_eV": {"r²SCAN": 3.05, "PBEsol": 3.16, "RPBE": 2.63}, "top_over_the_element_eV": {"r²SCAN": 2.75, "PBEsol": 2.88, "RPBE": 2.73}, "end_over_start_eV": {"r²SCAN": 2.12, "PBEsol": 2.11, "RPBE": 1.99}, "log10_of_the_hop's_rate_per_s": {"100 °C": {"r²SCAN": -28.3, "PBEsol": -29.8, "RPBE": -22.6, "spread": 7.2}, "400 °C": {"r²SCAN": -9.7, "PBEsol": -10.5, "RPBE": -6.6, "spread": 3.9}}, "in_r²SCAN": {"start's_distance_from_the_void_Å": 0.3, "at_the_start": {"neighbours": {"N": {"count": 3, "shortest_Å": 2.16, "mean_Å": 2.25}, "W": {"count": 9, "shortest_Å": 2.82, "mean_Å": 3.07}}, "charge_e": 0.8, "volume_Å³": 6.9, "moment_μB": 0.0}, "host_atoms_displaced_over_1_Å_at_the_start": {}, "rise_in_the_cell's_pressure_on_insertion_GPa": 1.02, "estimated_change_at_a_relaxed_volume_eV": {"solution_energy": -0.02, "barrier": -0.23}, "at_the_top": {"neighbours": {"N": {"count": 4, "shortest_Å": 2.08, "mean_Å": 2.24}, "W": {"count": 9, "shortest_Å": 2.58, "mean_Å": 3.08}}, "charge_e": 0.79, "volume_Å³": 6.5, "moment_μB": 0.0}, "moving_most_across_the_top": "the guest", "at_the_end": {"neighbours": {"N": {"count": 3, "shortest_Å": 2.04, "mean_Å": 2.26}, "W": {"count": 12, "shortest_Å": 2.54, "mean_Å": 3.01}}, "charge_e": 0.76, "volume_Å³": 6.0, "moment_μB": 0.0}, "jump_Å": 4.78, "neighbours_left_behind": 9, "other_atoms_that_moved_over_1_Å": [], "band": [[0.0, 0.0], [0.4, 0.31], [0.9, 1.04], [1.4, 2.11], [2.0, 2.65], [2.8, 2.87], [3.2, 2.9], [3.5, 2.75], [3.8, 2.63], [4.3, 2.31], [4.8, 2.02]], "other_bands'_tops_eV": ["2.98", "3.00", "3.98 (unfinished)", "5.39 (unfinished)"], "moved_with_spin": false, "rise_in_the_cell's_pressure_from_start_to_top_GPa": 2.87}}, {"cell": 1, "doubts": ["Some of these results are doubtful; see the notes after them."], "barrier_eV": {"PBEsol": 1.09, "RPBE": 1.22}, "end_over_start_eV": {"PBEsol": 0.76, "RPBE": 1.04}, "log10_of_the_hop's_rate_per_s": {"100 °C": {"r²SCAN": -4.4, "PBEsol": -1.8, "RPBE": -3.5, "spread": 2.6}, "400 °C": {"r²SCAN": 3.6, "PBEsol": 5.0, "RPBE": 4.0, "spread": 1.4}}, "in_r²SCAN": {"start's_distance_from_the_void_Å": 0.5, "at_the_start": {"neighbours": {"N": {"count": 4, "shortest_Å": 2.28, "mean_Å": 2.36}, "W": {"count": 10, "shortest_Å": 2.72, "mean_Å": 3.18}}, "charge_e": 0.81, "volume_Å³": 7.0, "moment_μB": 0.0}, "host_atoms_displaced_over_1_Å_at_the_start": {"W": 1}, "rise_in_the_cell's_pressure_on_insertion_GPa": 1.38, "estimated_change_at_a_relaxed_volume_eV": {"solution_energy": -0.03, "barrier": 0.02}, "at_the_top": {"neighbours": {"N": {"count": 6, "shortest_Å": 2.18, "mean_Å": 2.36}, "W": {"count": 9, "shortest_Å": 2.6, "mean_Å": 3.17}}, "charge_e": 0.82, "volume_Å³": 6.6, "moment_μB": 0.0}, "moving_most_across_the_top": "W, 6.1 Å from the guest", "at_the_end": {"neighbours": {"N": {"count": 6, "shortest_Å": 2.22, "mean_Å": 2.34}, "W": {"count": 10, "shortest_Å": 2.63, "mean_Å": 3.22}}, "charge_e": 0.82, "volume_Å³": 6.5, "moment_μB": 0.0}, "jump_Å": 1.83, "neighbours_left_behind": 6, "other_atoms_that_moved_over_1_Å": ["W 1.6", "W 1.2"], "band": [[0.0, 0.0], [0.5, 0.17], [1.2, 0.37], [1.4, 0.68], [1.4, 1.05], [1.5, 1.13], [1.6, 1.28], [1.6, 1.1], [1.8, 1.01]], "other_bands'_tops_eV": ["2.67", "3.29", "4.01 (unfinished)"], "moved_with_spin": false, "rise_in_the_cell's_pressure_from_start_to_top_GPa": -0.69}, "notes_on_the_results": {"doubts": ["The motion across the top is chiefly that of other atoms, so the barrier of the hopping atom's own step may differ."]}}, {"cell": 2, "solution_energy_eV": {"r²SCAN": -0.61, "PBEsol": -0.12, "RPBE": -0.09}, "barrier_eV": {"PBEsol": 3.01, "RPBE": 2.65}, "top_over_the_element_eV": {"PBEsol": 2.88, "RPBE": 2.56}, "end_over_start_eV": {"PBEsol": 2.73, "RPBE": 2.34}, "log10_of_the_hop's_rate_per_s": {"100 °C": {"r²SCAN": -27.7, "PBEsol": -27.7, "RPBE": -22.9, "spread": 4.8}, "400 °C": {"r²SCAN": -9.3, "PBEsol": -9.4, "RPBE": -6.7, "spread": 2.7}}, "in_r²SCAN": {"start's_distance_from_the_void_Å": 0.5, "at_the_start": {"neighbours": {"N": {"count": 8, "shortest_Å": 2.23, "mean_Å": 2.49}, "W": {"count": 12, "shortest_Å": 2.87, "mean_Å": 3.28}}, "charge_e": 0.84, "volume_Å³": 6.6, "moment_μB": 0.0}, "host_atoms_displaced_over_1_Å_at_the_start": {"N": 1, "W": 1}, "rise_in_the_cell's_pressure_on_insertion_GPa": 1.31, "estimated_change_at_a_relaxed_volume_eV": {"solution_energy": -0.03, "barrier": -0.31}, "at_the_top": {"neighbours": {"N": {"count": 4, "shortest_Å": 2.08, "mean_Å": 2.17}, "W": {"count": 9, "shortest_Å": 2.78, "mean_Å": 3.12}}, "charge_e": 0.81, "volume_Å³": 6.8, "moment_μB": 0.0}, "moving_most_across_the_top": "the guest", "at_the_end": {"neighbours": {"N": {"count": 6, "shortest_Å": 2.11, "mean_Å": 2.39}, "W": {"count": 12, "shortest_Å": 2.77, "mean_Å": 3.22}}, "charge_e": 0.81, "volume_Å³": 6.4, "moment_μB": 0.0}, "jump_Å": 2.68, "neighbours_left_behind": 10, "other_atoms_that_moved_over_1_Å": ["W 1.7", "W 1.1", "N 1.0"], "band": [[0.0, 0.0], [0.1, 0.11], [0.1, 0.29], [0.1, 0.63], [0.2, 1.78], [0.2, 2.15], [0.3, 2.21], [0.4, 2.25], [1.0, 2.48], [1.8, 2.93], [2.7, 2.66]], "other_bands'_tops_eV": ["4.25", "5.28 (unfinished)"], "moved_with_spin": false, "rise_in_the_cell's_pressure_from_start_to_top_GPa": 3.24}}, {"cell": 2, "solution_energy_eV": {"r²SCAN": 1.26, "PBEsol": 1.74, "RPBE": 1.57}, "barrier_eV": {"PBEsol": 1.64, "RPBE": 1.62}, "top_over_the_element_eV": {"PBEsol": 3.38, "RPBE": 3.19}, "end_over_start_eV": {"r²SCAN": 0.0, "PBEsol": -0.09, "RPBE": -0.11}, "log10_of_the_hop's_rate_per_s": {"100 °C": {"r²SCAN": -9.7, "PBEsol": -9.2, "RPBE": -9.0, "spread": 0.7}, "400 °C": {"r²SCAN": 0.6, "PBEsol": 0.9, "RPBE": 1.0, "spread": 0.4}}, "in_r²SCAN": {"start's_distance_from_the_void_Å": 0.8, "at_the_start": {"neighbours": {"N": {"count": 5, "shortest_Å": 2.2, "mean_Å": 2.26}, "W": {"count": 10, "shortest_Å": 2.63, "mean_Å": 3.08}}, "charge_e": 0.8, "volume_Å³": 6.1, "moment_μB": 0.0}, "host_atoms_displaced_over_1_Å_at_the_start": {"W": 1}, "rise_in_the_cell's_pressure_on_insertion_GPa": 3.35, "estimated_change_at_a_relaxed_volume_eV": {"solution_energy": -0.19, "barrier": -0.06}, "at_the_top": {"neighbours": {"N": {"count": 5, "shortest_Å": 2.07, "mean_Å": 2.27}, "W": {"count": 9, "shortest_Å": 2.44, "mean_Å": 2.98}}, "charge_e": 0.79, "volume_Å³": 5.8, "moment_μB": 0.0, "atoms_near": "N -1.25 1.64 -0.18; N 1.73 1.24 -0.13; N 1.07 -1.54 -1.15; N -1.52 -0.71 1.48; W -2.40 -0.08 -0.38; W 2.04 -1.17 0.71; N -1.65 -1.87 -1.01; W 1.87 0.15 -1.95; W 0.34 2.77 0.57; N 0.25 1.53 -2.52; W -0.13 -1.71 2.44; W 0.02 -2.99 -0.23; W -2.00 1.49 1.72; N -2.65 0.16 -2.32"}, "moving_most_across_the_top": "the guest", "at_the_end": {"neighbours": {"N": {"count": 3, "shortest_Å": 2.14, "mean_Å": 2.2}, "W": {"count": 11, "shortest_Å": 2.68, "mean_Å": 3.04}}, "charge_e": 0.78, "volume_Å³": 6.4, "moment_μB": 0.0}, "jump_Å": 3.53, "neighbours_left_behind": 12, "other_atoms_that_moved_over_1_Å": ["W 1.5", "W 1.0"], "band": [[0.0, 0.0], [0.1, 0.31], [0.7, 0.88], [1.4, 1.32], [2.1, 1.62], [2.6, 1.7], [3.0, 1.29], [3.3, 0.63], [3.4, 0.18], [3.5, -0.05]], "other_bands'_tops_eV": ["1.71", "1.74", "1.67 (unfinished)", "2.32 (unfinished)"], "moved_with_spin": false, "rise_in_the_cell's_pressure_from_start_to_top_GPa": 0.54}}, {"cell": 3, "solution_energy_eV": {"r²SCAN": -0.67, "PBEsol": -0.58, "RPBE": -0.05}, "barrier_eV": {"PBEsol": 3.76, "RPBE": 3.27}, "top_over_the_element_eV": {"PBEsol": 3.18, "RPBE": 3.22}, "end_over_start_eV": {"PBEsol": 3.41, "RPBE": 2.99}, "log10_of_the_hop's_rate_per_s": {"100 °C": {"r²SCAN": -38.5, "PBEsol": -37.9, "RPBE": -31.3, "spread": 7.2}, "400 °C": {"r²SCAN": -15.4, "PBEsol": -15.0, "RPBE": -11.4, "spread": 4.0}}, "host_settled_in_another_run_by_eV": {"r²SCAN": 0.32}, "in_r²SCAN": {"start's_distance_from_the_void_Å": 1.1, "at_the_start": {"neighbours": {"N": {"count": 5, "shortest_Å": 2.24, "mean_Å": 2.38}, "W": {"count": 12, "shortest_Å": 2.83, "mean_Å": 3.26}}, "charge_e": 0.83, "volume_Å³": 6.9, "moment_μB": 0.0}, "host_atoms_displaced_over_1_Å_at_the_start": {"N": 5, "W": 2}, "rise_in_the_cell's_pressure_on_insertion_GPa": 0.36, "estimated_change_at_a_relaxed_volume_eV": {"solution_energy": 0.0, "barrier": -0.11}, "at_the_top": {"neighbours": {"N": {"count": 5, "shortest_Å": 2.27, "mean_Å": 2.45}, "W": {"count": 10, "shortest_Å": 2.62, "mean_Å": 3.11}}, "charge_e": 0.79, "volume_Å³": 6.6, "moment_μB": 0.0}, "moving_most_across_the_top": "the guest", "at_the_end": {"neighbours": {"N": {"count": 4, "shortest_Å": 2.29, "mean_Å": 2.42}, "W": {"count": 11, "shortest_Å": 2.59, "mean_Å": 3.04}}, "charge_e": 0.77, "volume_Å³": 6.4, "moment_μB": 0.0}, "jump_Å": 3.47, "neighbours_left_behind": 12, "other_atoms_that_moved_over_1_Å": ["N 2.8", "W 1.5", "N 1.4"], "band": [[0.0, 0.0], [0.0, 0.73], [0.0, 0.03], [0.1, 0.12], [0.1, 0.04], [0.2, 1.32], [0.1, 0.78], [0.7, 1.46], [1.9, 3.37], [2.7, 3.89], [3.5, 3.52]], "other_bands'_tops_eV": ["4.07", "8.08 (unfinished)"], "moved_with_spin": false, "rise_in_the_cell's_pressure_from_start_to_top_GPa": 2.72}}, {"cell": 3, "solution_energy_eV": {"r²SCAN": 1.92, "PBEsol": 2.1, "RPBE": 2.42}, "barrier_eV": {"r²SCAN": 0.63, "PBEsol": 0.68, "RPBE": 0.61}, "top_over_the_element_eV": {"r²SCAN": 2.55, "PBEsol": 2.78, "RPBE": 3.03}, "end_over_start_eV": {"r²SCAN": 0.55, "PBEsol": 0.6, "RPBE": 0.5}, "log10_of_the_hop's_rate_per_s": {"100 °C": {"r²SCAN": 4.3, "PBEsol": 3.7, "RPBE": 4.7, "spread": 1.0}, "400 °C": {"r²SCAN": 8.4, "PBEsol": 8.1, "RPBE": 8.6, "spread": 0.5}}, "in_r²SCAN": {"start's_distance_from_the_void_Å": 2.6, "at_the_start": {"neighbours": {"N": {"count": 6, "shortest_Å": 2.1, "mean_Å": 2.35}, "W": {"count": 10, "shortest_Å": 2.66, "mean_Å": 3.07}}, "charge_e": 0.81, "volume_Å³": 6.3, "moment_μB": 0.0}, "host_atoms_displaced_over_1_Å_at_the_start": {"N": 2, "W": 2}, "rise_in_the_cell's_pressure_on_insertion_GPa": 1.11, "estimated_change_at_a_relaxed_volume_eV": {"solution_energy": -0.02, "barrier": -0.02}, "at_the_top": {"neighbours": {"N": {"count": 4, "shortest_Å": 2.09, "mean_Å": 2.29}, "W": {"count": 9, "shortest_Å": 2.5, "mean_Å": 3.12}}, "charge_e": 0.8, "volume_Å³": 6.7, "moment_μB": 0.0}, "moving_most_across_the_top": "the guest", "at_the_end": {"neighbours": {"N": {"count": 5, "shortest_Å": 2.13, "mean_Å": 2.4}, "W": {"count": 8, "shortest_Å": 2.64, "mean_Å": 2.99}}, "charge_e": 0.79, "volume_Å³": 6.5, "moment_μB": 0.0}, "jump_Å": 2.39, "neighbours_left_behind": 11, "other_atoms_that_moved_over_1_Å": [], "band": [[0.0, 0.0], [0.3, 0.08], [0.7, 0.32], [1.2, 0.56], [1.6, 0.64], [2.1, 0.57], [2.4, 0.54]], "other_bands'_tops_eV": ["0.64", "1.45 (unfinished)", "3.78 (unfinished)"], "moved_with_spin": false, "rise_in_the_cell's_pressure_from_start_to_top_GPa": 0.44}}], "run_times": ["a search for paths on the learned potential PET-MAD-S 1.6 (109 atoms): 4,500 s on 16 vCPUs (AMD EPYC).", "r²SCAN relaxations and elastic bands in our DFT code, for a guest in a void, 18 runs (109 atoms): 23 to 125 s each on one H200.", "searches for saddles and their ends with a learned potential, and not DFT, 9 runs (109 atoms): 26 to 99 s each on one shared H100.", "searches for lower electronic states, and single points in r²SCAN, PBEsol and RPBE, in our DFT code, 8 runs (108 to 109 atoms): 32 to 98 s each on one H200.", "a search for paths on the learned potential PET-MAD-S 1.6, 5 runs (109 atoms): 1,259 to 2,535 s each on 4 vCPUs (AMD EPYC, AMD EPYC 9755).", "r²SCAN relaxations and elastic bands in our DFT code, for a guest in a void, 3 runs (109 atoms): 16 to 66 s each on one H100.", "searches for lower electronic states, and single points in r²SCAN, PBEsol and RPBE, in our DFT code, 2 runs (108 to 109 atoms): 32 to 92 s each on one H100.", "r²SCAN relaxation of an element's crystal in our DFT code (1 atoms): 8 s on 8 vCPUs (AMD EPYC).", "PBEsol relaxation of an element's crystal in our DFT code (1 atoms): 6 s on 8 vCPUs (AMD EPYC).", "RPBE relaxation of an element's crystal in our DFT code (1 atoms): 7 s on 8 vCPUs (AMD EPYC)."]}